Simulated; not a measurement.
{"formula": "Cu7PSe6", "space_group": "Pna2_1", "property": "refractive index and optical absorption", "method": {"name": "r²SCAN by independent particles, moved to HSE06's gap, without excitons, local fields, phonons or spin–orbit coupling", "program": "dft", "known_error": "In our tests on 54 crystals with direct gaps over 1.2 eV, it missed the refractive index measured below the gap by 3% on average, while Abbe numbers were about a quarter too high, and absorption near the edge was often only half the measured."}, "notes": ["The onsets share the error of HSE06's gap. In our tests on 80 compounds of Cu or Ag, HSE06 missed the measured gap by 0.35 eV on average, and was usually too narrow.", "The remaining notes are on the crystal's structure and ground state.", "r²SCAN puts Cu's and Ag's filled d levels too high, so such a compound's gap is typically 0.6 to 1.1 eV too narrow, and can close."], "caution": "Some of these results are doubtful; see the notes after them.", "values": {"refractive_index_at_long_wavelengths": 3.23, "electronic_permittivity": 10.4, "refractive_index_at_589_nm": 3.62, "refractive_index_at_589_nm_by_polarisation": {"along a": 3.64, "along b": 3.61, "along c": 3.62}, "birefringence_at_long_wavelengths": 0.042, "birefringence_at_589_nm": 0.029, "abbe_number": null, "onset_of_direct_absorption_at_1_per_μm_eV": 0.78, "onset_above_band_gap_eV": 0.03, "onset_of_direct_absorption_at_10_per_μm_eV": 2.18, "direct_absorption_at_589_nm_per_μm": 9.3, "efficiency_of_an_ideal_solar_cell_0.5_μm_thick_by_direct_absorption_percent": 21.3}, "structure": {"cell": {"a": 14.366, "b": 7.136, "c": 10.059}, "sites": [["Cu", "4a", 0.0391, 0.073, 0], ["Cu", "4a", 0.0585, 0.4499, 0.3356], ["Cu", "4a", 0.1168, 0.7088, 0.1833], ["Cu", "4a", 0.152, 0.0264, 0.2825], ["Cu", "4a", 0.2138, 0.7242, 0.6672], ["Cu", "4a", 0.2317, 0.411, 0.9656], ["Cu", "4a", 0.2342, 0.5446, 0.4261], ["P", "4a", 0.1272, 0.2479, 0.6676], ["Se", "4a", 0.0076, 0.2489, 0.5274], ["Se", "4a", 0.1113, 0.7672, 0.4202], ["Se", "4a", 0.12, 0.506, 0.7912], ["Se", "4a", 0.1287, 0.9947, 0.7937], ["Se", "4a", 0.1217, 0.2815, 0.1459], ["Se", "4a", 0.2531, 0.2467, 0.5397]], "relaxed_in": "r²SCAN", "starting_structure": "a measured one from the Crystallography Open Database"}, "ground_state": {"method": "r²SCAN", "program": "dft", "energy_above_hull_meV_per_atom": 66, "magnetic_order": "none"}, "notes_on_the_results": {"notes": ["Every transition is moved up by 0.52 eV, which makes the least direct gap 0.75 eV, as in HSE06. That is also its band gap.", "The transition across r²SCAN's least direct gap, at Γ, is weak: its Kane energy 2|p|²/m is 0.25 eV, as a mean over polarisations (0.15 along a, 0.35 along b and 0.25 along c). That is summed over the 3 transitions within about 0.03 eV of the lowest. The first transition at that point whose mean Kane energy is 1 eV or more lies 0.82 eV higher.", "Some polarisation reaches 1 per μm at 0.77 eV, and at 1.18 eV all of them do, a spread of 0.41 eV. By axis, it is first reached at 1.17 eV along a, 0.78 eV along b and 0.77 eV along c. In between, the strongest absorption falls back to 1.4 per μm, at 1.08 eV.", "Up to 8 eV, the mean ε₂, smoothed by 0.1 eV, has peaks of 0.81 at 0.9 eV, 11 at 3.8 eV and 8.5 at 6.9 eV.", "Light of 589 nm lies above the direct gap, so the index there is the real part of a complex one, which we haven't tested and which can change fast with the wavelength. The mean index rises by 0.3228 from 656 to 486 nm, for an Abbe number of 8.1, which doesn't count, since the crystal absorbs at or near those wavelengths.", "Sunlight (AM1.5G) offers 57.6 mA/cm² above the band gap of 0.75 eV, of which a film 500 nm thick on a mirror, with no reflection at its front, absorbs 49.5. With only the radiative loss of a perfect absorber with that gap, a film's efficiency would be 21.3%. That is as uncertain as the absorption near the edge.", "The shift exceeds the gap that it corrects, so the strength of the absorption near the edge is uncertain.", "The remaining notes are on the crystal's structure and ground state.", "Learned potentials relaxed some other structures of this formula and put them higher, and DFT didn't calculate them, so one may still be lower."]}, "run_times": {"this_property": ["HSE06 single point, 2 runs (56 atoms, 4 k-points): 55 to 57 s each on 32 vCPUs (AMD EPYC).", "HSE06 single point with band energies (56 atoms, 4 k-points, bands at 4 k-points): 2.3 min on 32 vCPUs (AMD EPYC).", "r²SCAN single point with independent-particle optics (56 atoms, 36 k-points, 18-point k-mesh for the optics, 669 bands, k·p interpolation between the k-points): 5.3 min on 16 vCPUs (AMD EPYC).", "r²SCAN single point with independent-particle optics (56 atoms, 36 k-points, 1 k-point for the optics, 66 empty bands): 5.1 min on 16 vCPUs (AMD EPYC).", "Together these used 5.0 vCPU-hours."]}}